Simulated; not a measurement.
{"formula": "PmCrWO6", "space_group": "P-31c", "property": "relaxed structure and formation energy", "method": {"name": "r²SCAN+U (U = 1 eV on Cr and 3 eV on W)", "program": "our DFT code", "known_error": "On oxides and halides with a U in our tests, it missed measured formation enthalpies by 0.03 eV per atom and volumes by 1% on average. Its competing phases and elements may have used any of our builds. Put on one zero, their energies agreed within 0.13 meV per atom in nine of ten, but about one magnetic run in fifty ended in another state."}, "notes": ["A learned potential took the relaxation's first steps, and DFT finished it. No distortion of lower symmetry was looked for, except any that an order of spins or orbitals brings, so the crystal may be unstable against one.", "The values with spin–orbit coupling rest on a further run, with no atom moved and the spins started along c. All the others leave it out.", "The hull is built from a list of measured and predicted phases of these elements, in the same method. Most of those were relaxed by a learned potential and then loosely by DFT, which in a few left the potential's cell as it was.", "The energies of the metals with a U, and of O₂, F₂ and Cl₂, each have a shift that is fitted to measured formation enthalpies.", "The density takes Pm's mass number as 145.", "The formation energy is relative to double hcp Pm, Cr's fitted energy, W's fitted energy and O₂'s fitted energy.", "Our list of phases has no other structure of this formula, so none was compared.", "Pm is calculated as trivalent, with its 4f electrons held in the core, so their moment and levels are left out. Its PAW file is pslibrary's, regenerated with an added f projector that was set by agreement with VASP.", "Holding 4f in the core leaves false steps in formation energy from one lanthanide to the next. In our tests against measurement, and relative to La₂O₃, the sesquioxides in plain r²SCAN are bound too weakly by 0.4 eV for each Pr, 0.25 for Nd and 0.1 for Sm, and too strongly by up to 0.1 for Tb to Er and 0.2 for Tm. Gd's and Lu's, with 4f in the valence, are 0.15 and 0.2 too weak on that scale. The steps are smaller in alloys. The energy above the hull mostly cancels these steps. A frozen 4f shell overstates the lanthanides' contraction. In our r²SCAN tests against measured cells, insulators' volumes were typically 2% too large with Pr or Nd and 1 to 2% too small with Dy to Tm, against 0.5% too large with Y, La or Lu.", "Promethium has no stable isotope, so this crystal is radioactive.", "The formation energy isn't corrected for spin–orbit coupling.", "In our tests on oxides, the gap in r²SCAN with a U missed measured ones by 0.5 eV on average, and was about as often too wide as too narrow.", "With spin–orbit coupling a gap in r²SCAN+U is usually too narrow, so it needn't be nearer the real one than the gap without.", "Its values with spin–orbit coupling are our DFT code's without it, plus the changes that VASP finds in r²SCAN+U, since our DFT code can't add it with our PAW files that hold 4f electrons in the core.", "r²SCAN+U can choose the wrong magnetic order, or give one to a crystal that really has none."], "caution": "Some of these results are doubtful; see the notes after them.", "values": {"formation_energy_eV_per_atom": -2.773, "energy_above_hull_meV_per_atom": 18, "band_gap_eV": 2.59, "gap_is_direct": false, "least_direct_gap_eV": 2.62, "density_g_per_cm3": 6.89, "volume_Å3_per_atom": 12.76, "magnetic_order_without_4f_moments": "ferromagnetic", "kind_of_order_is_decided_in_this_method": false, "net_moment_without_4f_moments_μB_per_formula_unit": 3.0, "band_gap_with_spin_orbit_eV": 2.44, "dimensions_of_bonding": 3, "is_polar": false, "nearest_neighbours_Å": {"W–O": 1.92, "Cr–O": 1.98, "Pm–O": 2.38}, "neighbours": {"Pm": "6 O at 2.38 Å [PmO₆ octahedron]", "Cr": "6 O at 1.98 Å [CrO₆ octahedron, angles 80 to 94°]", "W": "6 O at 1.92 Å [WO₆ octahedron, angles 83 to 94°]", "O": "1 W at 1.92 Å, 1 Cr at 1.98 Å (W–O–Cr 99°) and 1 Pm at 2.38 Å"}, "shortest_distances_of_other_pairs_Å": {"Cr–W": 2.97, "Pm–Cr": 3.89, "Pm–W": 3.89}, "lowest_mixture_of_other_formulas": [{"formula": "Pm2W2O9", "space_group": "P-1", "share_of_atoms": 0.722, "formation_energy_eV_per_atom": -2.95, "structure_is_by_analogy": true}, {"formula": "Cr2O3", "space_group": "R-3c", "share_of_atoms": 0.278, "formation_energy_eV_per_atom": -2.375, "structure_is_from": "the Materials Project"}], "energy_above_that_mixture_meV_per_atom": 18}, "structure": {"cell": {"a": 5.136, "c": 10.053}, "sites": [["Pm", "2b", 0, 0, 0], ["Cr", "2c", "1/3", "2/3", 0.25], ["W", "2d", "2/3", "1/3", 0.25], ["O", "12i", 0.0093, 0.3726, 0.6433]], "relaxed_in": "r²SCAN+U (U = 1 eV on Cr and 3 eV on W)", "before_relaxation": {"source": "a calculated one from the Alexandria database", "space_group": "P-31c", "cell": {"a": 5.216, "c": 10.133}, "sites": [["Pm", "2b", 0, 0, 0], ["Cr", "2c", "1/3", "2/3", 0.25], ["W", "2d", "2/3", "1/3", 0.25], ["O", "12i", 0.0099, 0.3694, 0.6425]]}}, "notes_on_the_results": {"notes": ["Another state ties with parallel spins, which are shown by convention.", "Through its 6 O, Pm shares corners with 6 Cr and 6 W. Through its 6 O, Cr shares edges with 3 W, and corners with 6 Pm. Through its 6 O, W shares edges with 3 Cr, and corners with 6 Pm.", "The magnetic order is undecided, since the lowest states are too close to rank with confidence.", "The gap depends on the order: in r²SCAN+U and on the same k-points, another state, with opposed spins and no net moment, has a gap that is 0.10 eV wider.", "Occupations of the d shells' natural orbitals, out of 1 for each spin, with U = 1 eV on Cr and 3 eV on W: Cr, majority 0.98 × 3, 0.30 × 2 and minority 0.24 × 2, 0.09 × 2, 0.08; W, majority 0.40 × 2, 0.34 × 2, 0.32 and minority 0.40 × 2, 0.32 × 2, 0.31.", "The band gap is indirect, from a point near k = (0.65, −0.33, 0.39) to Γ. Both edges of the gap belong to the majority spin. The least direct gap within one spin lies at Γ. Here k is in the reciprocal axes of the conventional cell.", "In VASP's r²SCAN+U, the gap with spin–orbit coupling is 2.55 eV, against 2.70 eV without it. Its band edges weren't searched for again with spin–orbit coupling, so its gap with that may be too wide."]}, "run_times": {"relaxation_and_ground_state": ["The learned potential PET-OMat, first guess at the structure, which DFT may not use (18 atoms): 6 s on 4 vCPUs (Intel Xeon).", "Our DFT code, r²SCAN+U single point, 5 runs: from 5 s (18 atoms, 32 k-points, light settings) to 13 s (36 atoms, 16 k-points, spin-polarised, light settings) on 4 vCPUs (Intel Xeon), summing to 42 s.", "Our DFT code, r²SCAN+U single point, 5 runs (spin-polarised): from 11 s (36 atoms, 16 k-points, light settings) to 22 s (18 atoms, 256 k-points) on 16 vCPUs (Intel Xeon), summing to 86 s.", "Our DFT code, r²SCAN+U relaxation (18 atoms, 48 k-points, spin-polarised, 6 steps): 15 s on 16 vCPUs (Intel Xeon).", "Our DFT code, r²SCAN+U single point with band energies, 3 runs (18 atoms, 256 k-points, spin-polarised): from 11 s (bands at 35 k-points) to 14 s (bands at 21 k-points) on 16 vCPUs (Intel Xeon), summing to 38 s."]}}